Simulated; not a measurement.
{"formula": "K2NaPaSe4", "space_group": "P2/m", "property": "orbital make-up of the electronic states", "method": {"name": "r²SCAN+rVV10, with Löwdin's projections of the states", "program": "our DFT code", "known_error": "In our tests on 61 crystals, our DFT code and VASP agreed within 0.05 eV on a centre and 1 point on a share nine times in ten, but another choice of orbitals often changes a share by 10 to 60% of itself, and typically moves a centre by 0.1 eV, or by 0.3 for an early metal's d and 0.7 for a metal's p."}, "notes": ["Our DFT code projects the states on free atoms' orbitals, made orthogonal by Löwdin's method, and our own script averages over energy, so counts and shares are approximate.", "A shell's centre is the mean energy of the middle 80% of its filled states, over all its element's atoms, and its marks are the means around their 10% and 90% points. Its count includes its share of the bonds, so a formally empty shell has one too.", "Energies are from the valence-band top, and states are counted down to −12 eV, or −17 for K 3p, Pa 6d and Se 4p. A shell may have gaps between its marks, so its centre is a mean and needn't be a level. Weight in a distant band can pull a mark far out, and the centre too.", "In reality the 5f states of Pa are much changed by spin–orbit coupling and by correlation, which are left out, so their figures are only a rough guide.", "The shares of the highest filled and the lowest empty state are means over any states that are degenerate with them. Those within 0.3 eV can differ, since a flatter band nearby can outweigh that state.", "The rest of the states lies in shells that aren't named, such as most elements' outer s, or in no orbital, as between the atoms. Most metals' empty p shells aren't projected on, so their neighbours' counts and shares take in part of that weight.", "The d shell of Pa is wide enough to take in part of the neighbours' states, so its weight in the filled states can be too high.", "These states are calculated without spin–orbit coupling, which would split Se 4p.", "The remaining notes are on the crystal's structure and ground state.", "Few compounds of Pa have been made, so a missing competing phase is likelier than usual.", "The gap in r²SCAN+rVV10 is typically 20 to 30% too narrow, by our tests.", "With spin–orbit coupling a gap in r²SCAN+rVV10 is usually too narrow, so it needn't be nearer the real one than the gap without."], "values": {"filled_shells": {"K 3p": {"electrons_per_atom": 6.0, "centre_eV": -13.18, "lower_mark_eV": -13.6, "upper_mark_eV": -12.6}, "Pa 6d": {"electrons_per_atom": 2.7, "centre_eV": null, "lower_mark_eV": null, "upper_mark_eV": -1.2}, "Pa 5f": {"electrons_per_atom": 1.7, "centre_eV": -0.94, "lower_mark_eV": -2.3, "upper_mark_eV": -0.4}, "Se 4p": {"electrons_per_atom": 4.7, "centre_eV": -1.41, "lower_mark_eV": -2.7, "upper_mark_eV": -0.4}}, "shares_within_0.3_eV_of_the_valence_band_top_percent": {"Se 4p": 92, "Pa 5f": 5, "Pa 6d": 1, "the rest": 2}, "shares_within_0.3_eV_of_the_conduction_band_bottom_percent": {"Pa 5f": 95, "Se 4p": 2, "Pa 6d": 2, "the rest": 1}, "shares_of_the_highest_filled_state_percent": {"Se 4p": 97, "Pa 6d": 1, "the rest": 2}, "shares_of_the_lowest_empty_state_percent": {"Pa 5f": 97, "Se 4p": 1, "the rest": 2}}, "structure": {"cell": {"a": 7.297, "b": 4.289, "c": 7.83, "beta": 107.63}, "sites": [["K", "1a", 0, 0, 0], ["K", "1e", 0.5, 0.5, 0], ["Na", "1f", 0, 0.5, 0.5], ["Pa", "1g", 0.5, 0, 0.5], ["Se", "2m", 0.2654, 0, 0.7072], ["Se", "2n", 0.281, 0.5, 0.2958]], "relaxed_in": "r²SCAN+rVV10", "starting_structure": "a calculated one from the Alexandria database"}, "ground_state": {"method": "r²SCAN+rVV10", "program": "our DFT code", "energy_above_hull_meV_per_atom": 19, "magnetic_order": "none"}, "notes_on_the_results": {"notes": ["Part of Pa 6d lies far down, among the s bands, which pull its lower mark down to −11.6 eV, and can pull its centre too, which comes out at −3.46 eV, so neither is given as a value.", "The highest energy at which K 3p holds most of the states is −12.65 eV, and the next band begins 0.30 eV above that."]}, "run_times": {"this_property": ["Our DFT code, r²SCAN+rVV10 single point with density of states (8 atoms, 96 k-points, 832-point k-mesh for the density of states): 35 s on 16 vCPUs (Intel Xeon)."]}}